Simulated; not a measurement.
{"formula": "Ti5Ge2Sb2", "space_group": "Cmce", "property": "Mössbauer parameters", "of": {"nucleus": "121Sb"}, "method": {"name": "r²SCAN", "program": "dft", "known_error": "In our tests its isomer shifts missed 16 measured ones by 0.5 mm/s on average, and its quadrupole couplings missed 83 measured ones of various elements, three of them Sb's, by 10% in the median."}, "notes": ["The parameters are for atoms at rest. Velocities are for the γ ray of 37.13 keV. The coupling is eQVzz, for the ground level's tabulated quadrupole moment Q of −543 mb (Stone, IAEA, INDC(NDS)-0833, 2021).", "The isomer shift is against InSb, from the density at the nucleus by a straight line that is fitted to the measured shifts of 16 sites. In our tests that line put InSb itself at +0.47 mm/s, and not at zero. How well it ranks similar crystals hasn't been tested.", "Spin–orbit coupling is left out, which can move the gradients at and beside Sb. In our tests it moved some heavy elements' by next to nothing, and Bi's in Bi₂Se₃ by over half."], "structure": {"cell": {"a": 13.487, "b": 6.966, "c": 6.902}, "sites": [["Ti", "4a", 0, 0, 0], ["Ti", "16g", 0.1247, 0.1601, 0.3349], ["Ge", "8f", 0, 0.1348, 0.6329], ["Sb", "8d", 0.2069, 0, 0]], "relaxed_in": "r²SCAN", "starting_structure": "a calculated one from the Alexandria database"}, "values": {"sites": {"Sb": {"isomer_shift_mm_per_s": 1.43, "quadrupole_coupling_mm_per_s": -3.8, "Vzz_1e21_V_per_m2": 8.66, "asymmetry": 0.69, "Vzz_axis": "at 87° to its shortest bond (to Ti)"}}}, "ground_state": {"method": "r²SCAN", "program": "dft", "energy_above_hull_meV_per_atom": 0, "magnetic_order": "none"}, "notes_on_the_results": {"notes": ["By Löwdin's projections, Sb's valence shell holds 1.57 s and 3.82 p electrons, of which the p orbital along the axis of Vzz holds 1.24 electrons, and the two across it 1.29 each on average. These counts move charge from anions to cations, so they compare only between sites with like neighbours, and to about 0.03 electron. In our tests an imbalance of under 0.2 electron followed the gradient poorly. In a few test crystals an s electron was worth about −19 mm/s of shift, and a p electron +1."]}, "run_times": {"this_property": ["r²SCAN single point with electric field gradients, 2 runs (18 atoms): 23 s (300 k-points) and 44 s (640 k-points) on 16 vCPUs (Intel Xeon).", "r²SCAN single point (18 atoms, 300 k-points): 42 s on 16 vCPUs (Intel Xeon).", "Together these used 29 vCPU-minutes."]}}